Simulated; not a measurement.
{"formula": "Dy2Ti3Si4", "space_group": "P4_12_12", "property": "electric field gradients and quadrupole couplings", "method": {"name": "r²SCAN", "program": "our DFT code", "known_error": "In our tests on 74 crystals, none a known magnet or with a U, 83 quadrupole couplings lay typically 10% from the measured ones, but small ones can be far off, and in four salts with nearly degenerate d orbitals Fe's Mössbauer splittings were mostly 1.6 to 3 times too large."}, "notes": ["The gradients are for atoms at rest. Vzz is the tensor's principal value of largest size. A coupling is the size of eQVzz/h, for the isotope's tabulated quadrupole moment Q (Stone, IAEA, INDC(NDS)-0833, 2021). A site's number counts its element's sites in the structure's order.", "The gradients are those of the magnetic state, whose order, uneven filling of the orbitals or slight distortion can give a site a gradient or an asymmetry that the structure's symmetry forbids. Where it makes a site's atoms differ, the largest is given. An NQR line leaves out the hyperfine field of that order, which would split it.", "In our tests on five metals of lanthanides with 4f in the core, each relaxed in both codes, our DFT code's and VASP's gradients at atoms other than the lanthanide and Pt differed by up to a quarter, and small ones and their asymmetries by more.", "Any hyperfine field from the 4f moments of Dy is left out.", "The remaining notes are on the crystal's structure and ground state.", "Dy is calculated as trivalent, with its 4f electrons held in the core, so their moment and levels are left out. Its PAW file is pslibrary's, regenerated with an added f projector that was set by agreement with VASP.", "r²SCAN can give a metal moments that are too large, or that the real one lacks, and can choose the wrong order."], "caution": "Some of these results are doubtful; see the notes after them.", "structure": {"cell": {"a": 7.044, "c": 12.929}, "sites": [["Dy", "8b", 0.0007, 0.3405, 0.0338], ["Ti", "4a", 0.6718, 0.6718, 0], ["Ti", "8b", -0.0082, 0.8469, 0.124], ["Si", "8b", 0.0475, 0.7096, 0.9357], ["Si", "8b", 0.1299, 0.204, 0.8162]], "relaxed_in": "r²SCAN", "starting_structure": "a measured one from the Crystallography Open Database"}, "values": {"sites": {"Dy": {"Vzz_1e21_V_per_m2": null}, "Ti1": {"Vzz_1e21_V_per_m2": 2.24, "asymmetry": 0.27, "Vzz_axis": "at 88° to its shortest bond (to Si)", "isotope": "49Ti", "quadrupole_coupling_size_MHz": 13.4, "highest_NQR_line_MHz": 2.84}, "Ti2": {"Vzz_1e21_V_per_m2": 1.34, "asymmetry": 0.74, "Vzz_axis": "at 36° to its shortest bond (to Si)", "isotope": "49Ti", "quadrupole_coupling_size_MHz": 8.0, "highest_NQR_line_MHz": 1.61}, "Si1": {"Vzz_1e21_V_per_m2": 2.54, "asymmetry": 0.28}, "Si2": {"Vzz_1e21_V_per_m2": 1.89, "asymmetry": 0.8}}}, "ground_state": {"method": "r²SCAN", "program": "our DFT code", "energy_above_hull_meV_per_atom": 0, "magnetic_order_without_4f_moments": "ferromagnetic"}, "notes_on_the_results": {"notes": ["In 10²¹ V/m², Vzz comes out as +7.83 (asymmetry 0.49) at Dy. That isn't given as a value, since the 4f electrons are frozen as a round shell, which leaves out their own gradient.", "At Si1 and Si2, a coarser mesh of k-points may change the gradient by up to a quarter, or by 0.04 × 10²¹ V/m² where it is small."]}, "run_times": {"this_property": ["Our DFT code, r²SCAN single point with electric field gradients, 2 runs (36 atoms, spin-polarised): 2.1 min (100 k-points) and 3.1 min (192 k-points) on 16 vCPUs (AMD EPYC)."]}}